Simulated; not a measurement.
{"formula": "TiMnGa2", "space_group": "P4/mmm", "property": "magnetic ground state among collinear orders", "method": {"name": "r²SCAN", "program": "dft", "known_error": "On metals of V to Ni other than oxides and halides in our tests, it told rightly whether a magnet has a net moment or is an antiferromagnet in 82 of 96, made strong magnets' net moments 14% too large on average, and gave moments to 13 of 22 that have no magnetic order. Its competing phases and elements may have used any of our builds. Put on one zero, their energies agreed within 0.13 meV per atom in nine of ten, but about one magnetic run in fifty ended in another state."}, "notes": ["The moments are spins alone, and a site's is that within a sphere whose radius is about 0.4 of its atom's shortest bond.", "Moments that are too large can reverse the polarisation's sign, as they do in iron.", "In our tests r²SCAN made most magnetic metals' net moments too large, a few by over half. A weak moment can be several times too large, and even a large one may not be real."], "caution": "Some of these results are doubtful; see the notes after them.", "values": {"magnetic_order": "ferromagnetic", "kind_of_order_is_decided_in_this_method": true, "net_moment_μB_per_formula_unit": 3.02, "magnetisation_T": 0.59, "site_moments_μB": {"Ti": -0.44, "Mn": 3.55, "Ga": -0.03}, "spin_polarisation_at_fermi_level_percent": -15, "list_of_orders": [{"order": "parallel spins", "energy_meV_per_magnetic_atom": 0}, {"order": "spins opposed in none of the Mn–Mn pairs at 3.89 Å and 1/4 at 3.91 Å", "energy_meV_per_magnetic_atom": 57}, {"order": "spins opposed in all of the Mn–Mn pairs at 3.89 Å and half at 3.91 Å", "energy_meV_per_magnetic_atom": 61}, {"order": "spins opposed in none of the Mn–Mn pairs at 3.89 Å and half at 3.91 Å", "energy_meV_per_magnetic_atom": 97}]}, "structure": {"cell": {"a": 3.909, "c": 3.9}, "sites": [["Ti", "1a", 0, 0, 0], ["Mn", "1c", 0.5, 0.5, 0], ["Ga", "2e", 0, 0.5, 0.5]], "relaxed_in": "r²SCAN", "starting_structure": "a calculated one from the Alexandria database"}, "ground_state": {"method": "r²SCAN", "program": "dft", "energy_above_hull_meV_per_atom": 0}, "notes_on_the_results": {"notes": ["By their coarse meshes of k-points, the list's energies can be several meV off.", "The polarisation is averaged over about 0.1 eV, and is negative since it favours the minority spin.", "The opposed moments on Ti are too small to count in the order's name, and over 0.5 μB they would make it ferrimagnetic.", "This is the lowest state found from eight collinear starts. The list's distances and energies, per Mn, are from rougher runs with fewer k-points, on the structure relaxed from parallel spins. With the two compared states relaxed and with the full k-points, the best other state (spins opposed in all of the pairs at 3.89 Å and half at 3.91 Å) lies 46 meV per Mn higher. The list leaves out further states, from +101 up.", "The best other state, which lay at +61 meV per Mn in the rougher runs, has relaxed into a structure that differs from the ground state's by a strain of up to 2.5%. A start with parallel spins that is relaxed from there reaches no clearly lower form."]}}